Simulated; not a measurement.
{"formula": "YAg", "space_group": "Pm-3m", "property": "surface energy and work function", "of": {"face": "(1 1 1)", "terminations": ["Ag, with Y at 1.05 Å beneath it as cut", "Y, with Ag at 1.05 Å beneath it as cut"]}, "method": {"name": "r²SCAN on a slab", "program": "dft", "known_error": "In our r²SCAN tests, work functions were 0.2 eV too low on average and up to 0.7 (37 faces of 16 crystals), and five elements' mean surface energies within 21% of measurement; compounds' are untested."}, "notes": ["The surface stress is rough: in our test on one face of a metal, it went from 0.8 to 1.9 N/m with the mesh and the thickness.", "The cut breaks 26.4 Y–Ag (3.14 Å), 13.2 Ag–Ag (3.63 Å) and 13.2 Y–Y (3.63 Å) bonds per nm², for the two new faces together.", "The slab's two sides differ, so its energy and stress are their means, and any pair of numbers is in the order of the terminations.", "The slab is bare and stoichiometric. A learned potential (PET-OMat) chose its cut and starting positions, from which r²SCAN relaxed it, with its middle held. A reconstruction may have been missed, and no other thickness was tried."], "caution": "The crystal's structure or ground state is in some doubt; see the notes after the results.", "values": {"mean_surface_energy_J_per_m2": 1.18, "work_function_eV": [3.33, 2.6], "mean_tensile_surface_stress_averaged_over_directions_N_per_m": 1.0, "outer_atoms_move_out_from_slab_middle_A": [{"Ag": -0.38}, {"Y": -0.11}]}, "structure": {"cell": {"a": 3.625}, "sites": [["Y", "1a", 0, 0, 0], ["Ag", "1b", 0.5, 0.5, 0.5]], "relaxed_in": "r²SCAN", "starting_structure": "a measured one from the Crystallography Open Database", "slab": {"atoms": 14, "thickness_A": 14.7, "surface_cell": {"a": 5.13, "b": 5.13, "gamma": 60.0}}}, "ground_state": {"method": "r²SCAN", "program": "dft", "energy_above_hull_meV_per_atom": 0, "magnetic_order": "none"}, "notes_on_the_results": {"notes": ["Another cut of this face gives 1.18 J/m².", "The remaining notes are on the crystal's structure and ground state.", "Learned potentials relaxed some other structures of this formula and put them higher, and DFT didn't calculate them, so one may still be lower."]}, "run_times": {"this_property": ["The learned potential PET-OMat, first guess at the structure, which DFT may not use (2 atoms): 11 s on 4 vCPUs (AMD EPYC).", "The learned potential PET-OMat, screening and relaxations of candidate slabs, 3 runs (at most 112 atoms): from 22 s (1 face) to 39 s (7 faces) on 16 vCPUs (AMD EPYC), summing to 83 s.", "r²SCAN relaxation in a fixed cell, 2 runs (cell with vacuum, 4 steps): 24 s (8 atoms, 100 k-points) and 45 s (12 atoms, 80 k-points) on 4 vCPUs (Intel Xeon 6975P-C).", "r²SCAN relaxation in a fixed cell, 3 runs (cell with vacuum, 4 steps): from 17 s (14 atoms, 64 k-points) to 52 s (28 atoms, 40 k-points) on 16 vCPUs, summing to 92 s.", "r²SCAN single point, 9 runs: from 6 s (2 atoms, 4,050 k-points) to 1.9 min (28 atoms, 77 k-points, cell with vacuum) on 4 vCPUs, summing to 5.6 min.", "r²SCAN single point (16 atoms, 120 k-points, cell with vacuum): 28 s on 16 vCPUs (AMD EPYC).", "Together these used 82 vCPU-minutes.", "These runs were for 5 cuts of its faces together."]}}